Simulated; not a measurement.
{"formula": "NaGdCr2O8", "space_group": "I-4m2", "property": "Mössbauer parameters", "of": {"nucleus": "155Gd"}, "method": {"name": "r²SCAN", "program": "dft", "known_error": "In our tests its isomer shifts missed 17 measured ones by 0.02 mm/s on average, of a range of 0.7."}, "notes": ["The parameters are for atoms at rest. Velocities are for the γ ray of 86.5 keV. The coupling is eQVzz, for the ground level's tabulated quadrupole moment Q of +1270 mb (Stone, IAEA, INDC(NDS)-0833, 2021).", "The isomer shift is against a source in SmPd₃, from the density at the nucleus by a straight line that is fitted to the measured shifts of 17 sites. Thirteen of those sites are in closely related silicides, and none is in an oxide. In our tests on three metals, Vzz was 0.4 to 1.6 times the measured one.", "Spin–orbit coupling is left out, which can move the gradients at and beside Gd. In our tests it moved some heavy elements' by next to nothing, and Bi's in Bi₂Se₃ by over half.", "The gradients are those of the magnetic state, whose order, uneven filling of the orbitals or slight distortion can give a site a gradient or an asymmetry that the structure's symmetry forbids.", "The remaining notes are on the crystal's structure and ground state.", "The gap in r²SCAN is typically 20 to 30% too narrow, by our tests.", "r²SCAN can choose the wrong magnetic order, or give one to a crystal that really has none."], "caution": "The crystal's structure or ground state is in some doubt; see the notes after the results.", "structure": {"cell": {"a": 7.203, "c": 6.23}, "sites": [["Na", "2a", 0, 0, 0], ["Gd", "2c", 0, 0.5, 0.25], ["Cr", "2b", 0, 0, 0.5], ["Cr", "2d", 0, 0.5, 0.75], ["O", "8i", 0.1841, 0, 0.6545], ["O", "8i", 0.3226, 0, 0.0849]], "relaxed_in": "r²SCAN", "starting_structure": "a calculated one, made by putting other elements into a structure from the Materials Project or the Crystallography Open Database and relaxing it with the learned potential PET-OMat"}, "values": {"sites": {"Gd": {"isomer_shift_mm_per_s": 0.63, "quadrupole_coupling_mm_per_s": 1.2, "Vzz_1e21_V_per_m2": 2.72, "asymmetry": 0, "Vzz_axis": "along c"}}}, "ground_state": {"method": "r²SCAN", "program": "dft", "energy_above_hull_meV_per_atom": 0, "magnetic_order": "ferromagnetic", "kind_of_order_is_decided_in_this_method": false}, "notes_on_the_results": {"notes": ["No hyperfine field is given, since in our tests at Eu and Gd its contact part was 3 to 8 times the whole measured field.", "The remaining notes are on the crystal's structure and ground state.", "The magnetic order is undecided, since the lowest states are too close to rank with confidence."]}, "run_times": {"this_property": ["r²SCAN single point with electric field gradients (12 atoms, 256 k-points, spin-polarised): 3.2 min on 4 vCPUs (Intel Xeon)."]}}